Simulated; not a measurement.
{"formula": "LaOF", "space_group": "R-3m", "property": "phonon spectrum", "method": {"name": "harmonic phonons by finite displacements in r²SCAN", "program": "The DFT code for the forces and phonopy 4.13 for the interpolation, with our own scripts for the force constants and sums", "known_error": "In our tests of r²SCAN on insulators without moments, the highest optical frequency at Γ, without any longitudinal shift, was typically 1.3% from the measured one (91 crystals) and the entropy at 298 K 1.2% (62), with nine in ten within about 6 and 4%, but one soft polar mode was 30% too low."}, "notes": ["The force constants are from frozen waves at 8 distinct wavevectors, on a superlattice that is at least 16 Å across.", "The LO–TO splitting is from Born charges and ε∞ found by perturbation theory with r²SCAN.", "The optical frequencies at Γ are without the shift of the longitudinal modes.", "The sums over the modes are given whether or not the crystal survives to each temperature, and leave out anharmonicity and thermal expansion.", "An instability between the calculated wavevectors could be missed, as could a weak one to a uniform strain.", "The Debye temperature is that of a Debye spectrum with the same mean frequency, and can lie far from the usual one, which rests on the sound waves.", "The dispersion's lines are in the reciprocal axes of the conventional cell, and run from Γ up to the wave that doubles the primitive cell. A point with * is interpolated, which is least sure for the lowest branches, and can make a real mode imaginary. At ζ = 0 the longitudinal modes have their shift for that direction.", "Wavevectors q are in the reciprocal axes of the conventional cell.", "The remaining notes are on the crystal's structure and ground state.", "The gap in r²SCAN is typically 20 to 30% too narrow, by our tests."], "structure": {"cell": {"a": 4.049, "c": 20.224}, "sites": [["La", "6c", 0, 0, 0.2419], ["O", "6c", 0, 0, 0.1228], ["F", "6c", 0, 0, 0.3706]], "relaxed_in": "r²SCAN", "starting_structure": "a calculated one from the Materials Project"}, "values": {"has_imaginary_modes": false, "highest_frequency_cm-1": 531, "optical_frequencies_at_gamma_cm-1": [101, 101, 184, 210, 210, 213, 255, 255, 296, 328, 328, 372, 372, 393, 451], "highest_longitudinal_frequency_at_gamma_cm-1": 531, "frequencies_at_zone_boundary_cm-1": {"q = (0, 0, 3/2)": [56, 56, 88, 88, 109, 151, 211, 211, 250, 250, 289, 334, 334, 360, 369, 369, 399, 529], "q = (0, 1/2, 1)": [95, 99, 124, 125, 158, 190, 202, 209, 224, 262, 278, 282, 288, 334, 339, 369, 471, 504], "q = (1/2, 0, 1/2)": [100, 118, 136, 137, 176, 190, 202, 209, 221, 241, 255, 261, 295, 330, 357, 369, 470, 507]}, "dispersion_cm-1": {"(ζ, 0, 0)": {"ζ = 0": [0, 0, 0, 101, 101, 184, 210, 213, 255, 255, 269, 296, 328, 372, 372, 393, 451, 524], "ζ = 3/8*": [89, 101, 118, 148, 167, 173, 200, 209, 218, 254, 258, 283, 300, 322, 362, 371, 479, 505], "ζ = 3/4": [75, 80, 106, 120, 161, 176, 203, 205, 209, 266, 267, 275, 307, 346, 368, 371, 471, 520], "ζ = 9/8*": [58, 59, 91, 98, 121, 168, 209, 211, 241, 252, 277, 297, 330, 360, 368, 372, 447, 520], "ζ = 3/2": [95, 99, 124, 125, 158, 190, 202, 209, 224, 262, 278, 282, 288, 334, 339, 369, 471, 504]}, "(ζ, ζ, 0)": {"ζ = 0": [0, 0, 0, 101, 101, 184, 210, 213, 255, 255, 269, 296, 328, 372, 372, 393, 451, 524], "ζ = 1/6*": [78, 80, 118, 135, 163, 169, 201, 206, 209, 256, 267, 299, 311, 319, 367, 377, 484, 503], "ζ = 1/4": [99, 125, 126, 161, 174, 179, 187, 192, 206, 264, 269, 284, 288, 306, 351, 386, 487, 489], "ζ = 1/3*": [112, 117, 151, 164, 171, 179, 191, 203, 205, 249, 258, 271, 290, 316, 337, 392, 486, 488], "ζ = 1/2": [95, 99, 124, 125, 158, 190, 202, 209, 224, 262, 278, 282, 288, 334, 339, 369, 471, 504]}, "(0, 0, ζ)": {"ζ = 0": [0, 0, 0, 101, 101, 184, 210, 210, 255, 255, 296, 328, 328, 360, 372, 372, 393, 531], "ζ = 3/8*": [19, 19, 35, 100, 100, 181, 210, 210, 254, 254, 295, 329, 329, 360, 371, 371, 394, 531], "ζ = 3/4*": [37, 37, 68, 96, 96, 172, 211, 211, 252, 252, 292, 331, 331, 360, 370, 370, 397, 530], "ζ = 9/8*": [50, 50, 91, 91, 96, 159, 211, 211, 250, 250, 290, 333, 333, 360, 369, 369, 399, 530], "ζ = 3/2": [56, 56, 88, 88, 109, 151, 211, 211, 250, 250, 289, 334, 334, 360, 369, 369, 399, 529]}}, "density_of_states": {"bin_width_cm-1": 40, "percent_of_modes": [0, 3, 12, 8, 13, 13, 14, 9, 8, 8, 0, 3, 7, 0]}, "mean_frequency_cm-1": 252, "mean_frequency_by_element_cm-1": {"La": 145, "O": 363, "F": 250}, "debye_temperature_of_the_mean_frequency_K": 484, "widest_gap_cm-1": 0, "zero_point_energy_meV_per_atom": 47.0, "vibrational_free_energy_meV_per_atom": {"50 K": 47, "100 K": 45, "200 K": 33, "298 K": 11, "600 K": -94, "1000 K": -292}, "vibrational_entropy_J_per_K_mol_atoms": {"50 K": 1.5, "100 K": 6.4, "200 K": 16.8, "298 K": 24.9, "600 K": 41.0, "1000 K": 53.5}, "isochoric_heat_capacity_J_per_K_mol_atoms": {"50 K": 3.7, "100 K": 10.8, "200 K": 18.8, "298 K": 21.7, "600 K": 24.0, "1000 K": 24.6}, "isochoric_specific_heat_at_298_K_J_per_g_K": 0.374, "mean_on_site_force_constant_N_per_m": {"La": 207, "O": 133, "F": 75}, "rms_displacement_along_one_axis_at_298_K_Å": {"La": 0.067, "O": 0.083, "F": 0.095}, "rms_displacement_along_one_axis_at_0_K_Å": {"La": 0.032, "O": 0.057, "F": 0.062}, "rms_displacement_by_axis_at_298_K_Å": {"La": {"c": 0.068, "perpendicular to c": 0.067}, "O": {"c": 0.084, "perpendicular to c": 0.082}, "F": {"c": 0.093, "perpendicular to c": 0.096}}}, "ground_state": {"method": "r²SCAN", "program": "dft", "energy_above_hull_meV_per_atom": 0, "magnetic_order": "none"}, "notes_on_the_results": {"notes": ["The zone's boundary is listed only where a wave doubles the cell. The softest mode there has 88% of its kinetic energy on La, and moves the atoms mostly perpendicular to c. La moves furthest.", "The spectrum has no gap wider than 6 cm⁻¹."]}, "run_times": {"this_property": ["r²SCAN single point, 44 runs: from 5 s (6 atoms, 128 k-points) to 78 s (24 atoms, 32 k-points) on 4 vCPUs (AMD EPYC), summing to 25 min.", "r²SCAN DFPT permittivity and Born charges with their ground state (6 atoms, 108 k-points, further k-points of its own for the field's response): 14 s on 4 vCPUs (AMD EPYC).", "phonopy, phonon spectrum and thermal properties from given force constants (6 atoms): 2 s on 4 vCPUs (Intel Xeon).", "phonopy, phonon density of states from given force constants (6 atoms): 2 s on 4 vCPUs (Intel Xeon).", "phonopy, phonon dispersion from given force constants (6 atoms): 1 s on 4 vCPUs (Intel Xeon).", "Together these used 1.7 vCPU-hours."]}}